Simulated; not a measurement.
{"material": "a (001) superlattice of rock-salt MgO and BeO, with 1 and 1 planes of cations in turn, stress-free", "wanted": "its permittivity, soft modes and gap, as a capacitor's dielectric", "series": ["a (001) superlattice of rock-salt MgO and another oxide, with 1 and 1 planes of cations in turn, stress-free: that oxide changes", "a (hkl) superlattice of rock-salt MgO and BeO, with 1 and 1 planes of cations in turn, stress-free: the layers' plane changes", "a (001) superlattice of rock-salt MgO and BeO, stress-free: the number of planes of each changes"], "method": "Plane-wave PAW DFT in VASP 6.6.1 (a patched build, r10), at 0 K and without spin, in a neutral periodic cell, Mg₂Be₂O₄. It has a cutoff of 600 eV, mostly the GW potentials, a correction for Pulay stress, and 27 k-points, moved a quarter of a step off Γ. The learned potential PET-MAD searched for distortions from 34 shaken starts, and PBEsol relaxed its lowest minimum. Each functional relaxed the atoms and the lattice itself, and went on downhill wherever a vibration at Γ was unstable, alone or with a strain, whose stiffness was taken from the learned potential. So only distortions with this cell's period were tried. PBEsol then relaxed the cell again from the lowest minimum of at least eight more searches, each four times as long as the first and from another seed. None ended in another form of this phase that was clearly lower. Lower forms may remain. Force constants are by central differences: along all 21 directions in PBEsol, and along the soft and polar ones (7 in r²SCAN+rVV10 and 7 in the LDA) in the others, with PBEsol's between the rest. Optical permittivities and Born charges are by perturbation theory, which VASP doesn't have for meta-GGAs. So each permittivity that is labelled r²SCAN+rVV10 has that functional's structure and forces, but PBEsol's optical part and Born charges on that structure. For fields of 1 MV/cm, the atoms are relaxed at fixed strain under the field's forces on their zero-field Born charges, with the symmetry that the field leaves. Gaps are on a finer mesh through Γ. A hybrid's is for the r²SCAN+rVV10 structure, as PBEsol's gap there plus the hybrid's change from it on a coarse mesh. The dielectric-dependent hybrid is PBE0 with its share of exact exchange set to 1 over PBEsol's mean optical permittivity there.", "definitions": "Permittivities are relative and at fixed strain, for one domain with classical ions at 0 K, and have no part from moving walls, hopping defects or carriers. a, b and c are the conventional axes of the ideal rock-salt structure, as this cell deforms them. Where it shears them, values along a, b and c are along the three perpendicular directions that lie nearest to them. A mean is a third of the trace. A numerical range is for every force constant being 0.1 eV/Å² stiffer or softer, and a permittivity is given as over a value where a direction that carries a dipole is too flat to resolve. The permittivity between two fields is the change in electric displacement over the change in field, each applied to the relaxed cell. An axis's soft mode is the lowest transverse vibration that gives at least a tenth of the ions' permittivity along it, or else the one that gives most. Where several give about a tenth, a slight change in the forces can change which that is. A negative frequency is an imaginary one. A polar distortion is one that allows a polarisation which the ions on their ideal sites wouldn't, and may be only a dopant's off-centring. Shifts are from the nearest ideal sites, less the anions' mean shift. Their polarisation has no part from the electrons, and includes that of the atoms that move around a dopant or vacancy, which isn't ferroelectricity. Space groups hold within 0.012 Å, and coordinations are Hoppe's effective ones. A cell's framework is the bonds of the cations on Mg's sites, up to 1.3 times each one's mean length. The cell counts as its phase while it keeps most of the ideal framework's bonds, gains few others, and keeps roughly its shape, so it may be tilted, distorted, or rebuilt around a dopant.", "known_errors": ["Against measurements, where the first method is judged by marks that were set beforehand. In these checks alone, a cell with any polar distortion counts as having a 1/ε of 0, since none of the measured crystals is ferroelectric.", "1/ε of rock-salt oxides at room temperature, in r²SCAN+rVV10, PBEsol and the LDA: 4 values are off by a mean 20%, 32% and 29%, or with signs −18%, −32% and −27% (mark 20%). That passes.", "1/ε between undoped oxides or their axes, in r²SCAN+rVV10, PBEsol and the LDA: 20 changes are off by 23%, 24% and 26% of their mean size (mark 50%); the sign is right in 20, 20 and 20 of 20 (mark 80%). That passes. Scored again afterwards, with each polar cell's own permittivity: 20 changes are off by 24%, 26% and 26% of their mean size; the sign is right in 20, 19 and 20 of 20.", "The permittivity in a field has no check against measurements for such oxides.", "Undoped oxides' soft modes at room temperature, in r²SCAN+rVV10, PBEsol and the LDA: 11 values are off by a mean 17%, 27% and 15%, or with signs −14%, −27% and −9% (mark 15%). That misses.", "Undoped oxides' lattice constants at room temperature, in r²SCAN+rVV10, PBEsol and the LDA: 12 values are off by a mean 0.2%, 0.3% and 1.2%, or with signs −0.2%, −0.3% and −1.2% (mark 0.5%). That passes.", "Undoped oxides' optical permittivity, which for the first method is PBEsol's on its structure, in r²SCAN+rVV10, PBEsol and the LDA: 7 values are off by a mean 15%, 16% and 15%, or with signs 15%, 16% and 15% (mark 10%). That misses.", "Undoped oxides' gaps, mostly optical ones, in HSE06, the dielectric-dependent hybrid, r²SCAN+rVV10, PBEsol and the LDA: 18 values are off by a mean 8%, 6%, 29%, 42% and 40%, or with signs −2.6%, 3.0%, −29%, −42% and −40% (mark 10%); 11 changes are off by 38%, 20%, 38%, 48% and 43% of their mean size (mark 50%); the sign is right in 10, 11, 10, 9 and 10 of 11 (mark 80%). That passes.", "No superlattice has a check against measurements.", "Measured films of about Mg₁₃Be₃O₁₆ have a permittivity of 18 (Lee and others), nearly twice MgO's, which this method misses: r²SCAN+rVV10 gives about 9.6, against MgO's 9.5.", "A finer k-mesh moved a soft mode's force constant by up to 0.1 eV/Å² in rutile, anatase and SrTiO₃, which is about 3% of a permittivity of 100, and 30% of one of 1,000. Equivalent axes can differ by as much. Four cases were repeated whole on finer meshes, which moved their gaps by under 1%.", "In the first 63 repeats in Quantum ESPRESSO, with other potentials, PBEsol's 1/ε differed by a median 3%. Soft crystals differed more: KTaO₃'s permittivity was about 330 here and 2,500 there, and BaO's 109 and 75.", "The learned potential slightly favours polar forms. Of the first 135 cells that were searched again from another seed, two ended lower, by 1 and 4 meV per formula unit. "], "doubts": ["Some of these results are doubtful; see the notes after them."], "static_permittivity_normal_to_the_layers": {"r²SCAN+rVV10": 7.48, "PBEsol": 7.64, "LDA": 7.57}, "static_permittivity_along_a_b_c": {"r²SCAN+rVV10": [8.18, 7.16, 7.5], "PBEsol": [8.51, 7.68, 7.66], "LDA": [8.2, 7.28, 7.59]}, "mean_static_permittivity": {"r²SCAN+rVV10": 7.61, "PBEsol": 7.95, "LDA": 7.69}, "principal_static_permittivities": {"r²SCAN+rVV10": [6.83, 7.84, 8.18], "PBEsol": [7.11, 8.23, 8.51], "LDA": [6.82, 8.05, 8.2]}, "optical_permittivity_along_a_b_c": {"PBEsol on the r²SCAN+rVV10 structure": [3.07, 3.01, 3.1], "PBEsol": [3.08, 3.02, 3.11], "LDA": [3.06, 3.01, 3.09]}, "normal to the layers": {"static_permittivity's_numerical_range": {"r²SCAN+rVV10": [7.45, 7.51], "PBEsol": [7.61, 7.67], "LDA": [7.54, 7.6]}, "permittivity_between_fields_of_±1_MV_per_cm": {"r²SCAN+rVV10": 7.48, "PBEsol": 7.64, "LDA": 7.57}, "polarisation_gained_in_each_field_uC_per_cm2": {"r²SCAN+rVV10": [0.57, 0.57], "PBEsol": [0.59, 0.59], "LDA": [0.58, 0.58]}, "energy_stored_in_each_field_J_per_cm3": {"r²SCAN+rVV10": [0.29, 0.29], "PBEsol": [0.29, 0.29], "LDA": [0.29, 0.29]}}, "soft_mode_along_a_b_c_per_cm": {"r²SCAN+rVV10": [236, 329, 414], "PBEsol": [227, 313, 393], "LDA": [235, 324, 419]}, "its_share_of_the_ions'_permittivity": {"r²SCAN+rVV10": [0.13, 0.14, 0.53], "PBEsol": [0.13, 0.21, 0.33], "LDA": [0.12, 0.16, 0.47]}, "the_cell's_lowest_and_highest_optical_vibration_per_cm": {"PBEsol": [227, 918]}, "gap_eV": {"r²SCAN+rVV10": 5.63, "PBEsol": 4.7, "LDA": 4.96, "HSE06": 6.69, "dielectric-dependent hybrid": 8.21}, "dielectric-dependent_hybrid's_share_of_exact_exchange": 0.327, "space_group": {"r²SCAN+rVV10": "P2_1, with a polar distortion", "PBEsol": "P2_1, with a polar distortion", "LDA": "P2_1, with a polar distortion"}, "a_b_c_A": {"r²SCAN+rVV10": [4.211, 4.217, 4.076], "PBEsol": [4.231, 4.264, 4.071], "LDA": [4.181, 4.176, 4.034]}, "angles_deg": {"r²SCAN+rVV10": [92.4, 90.0, 90.0], "PBEsol": [92.3, 90.0, 90.0], "LDA": [92.0, 90.0, 90.0]}, "volume_per_formula_unit_A3": {"r²SCAN+rVV10": 18.08, "PBEsol": 18.35, "LDA": 17.6}, "mean_polar_shift_of_Mg_along_a_b_c_A": {"r²SCAN+rVV10": [0.155, 0.0, 0.0], "PBEsol": [0.16, 0.0, 0.0], "LDA": [0.153, 0.0, 0.0]}, "polarisation_of_the_ions'_shifts_by_formal_charges_uC_per_cm2": {"r²SCAN+rVV10": 57.5, "PBEsol": 56.8, "LDA": 57.3}, "what_explains_them_in_r²SCAN+rVV10": {"by_element": {"Mg": {"mean_bond_A": 2.094, "shortest_bond_A": 2.022, "coordination": 5.8, "largest_shift_A": 0.17, "mean_PBEsol_born_charge_along_a_b_c_e": [2.0, 2.02, 1.94]}, "Be": {"mean_bond_A": 1.559, "shortest_bond_A": 1.55, "coordination": 3.0, "largest_shift_A": 0.78, "mean_PBEsol_born_charge_along_a_b_c_e": [1.84, 1.51, 1.83]}, "O": {"largest_shift_A": 0.27, "mean_PBEsol_born_charge_along_a_b_c_e": [-1.92, -1.76, -1.89]}}, "framework's_bonds": {"ideal": 24, "lost": 6, "new": 0}, "valence_edge": {"over_the_mean_potential_at_the_oxygen_cores_eV": 121.25, "elements'_shares": {"O": 0.94}}, "conduction_edge": {"over_the_mean_potential_at_the_oxygen_cores_eV": 126.88, "elements'_shares": {"O": 0.5, "Be": 0.34, "Mg": 0.16}}}, "changes": {"from": "rock-salt MgO, stress-free", "1000 over the mean static permittivity": {"r²SCAN+rVV10": 25.6, "PBEsol": 26.7, "LDA": 23.7, "methods_agree_on_the_sign": "yes"}, "the gap, in eV": {"r²SCAN+rVV10": -0.12, "PBEsol": 0.05, "LDA": -0.08, "HSE06": 0.03, "dielectric-dependent hybrid": 0.1, "methods_agree_on_the_sign": "no"}}, "r²SCAN+rVV10_structure": {"cell_A": [[4.211, 0.0, 0.0], [0.0, 4.217, -0.086], [0.0, -0.085, 4.075]], "fractional_positions": {"Mg": "0.9982 0.0188 0.0019; 0.4982 0.4812 0.9981", "Be": "0.0789 0.6118 0.4099; 0.5789 0.8882 0.5901", "O": "0.4326 0.5563 0.4958; 0.4904 0.0021 0.9488; 0.9904 0.4979 0.0512; 0.9326 0.9437 0.5042"}}, "notes_on_the_results": {"doubts": ["From one start PBEsol relaxed the rock-salt cell into another structure, 200 meV per formula unit lower."]}, "run_times": ["a search with the learned potential PET-MAD, 3 runs (8 to 16 atoms): 26 to 37 s each on 16 vCPUs (AMD EPYC).", "PBEsol relaxation in VASP, 9 runs (8 to 16 atoms): 9 to 175 s each on 16 vCPUs (AMD EPYC, Intel Xeon).", "PBEsol forces on displaced atoms in VASP, 2 runs (8 to 16 atoms): 86 to 175 s each on 16 vCPUs (AMD EPYC).", "r²SCAN+rVV10 relaxation in VASP, 3 runs (8 to 16 atoms): 57 to 439 s each on 16 vCPUs (AMD EPYC, Intel Xeon).", "PBEsol permittivity and Born charges by perturbation theory in VASP, 3 runs (8 to 16 atoms): 31 to 111 s each on 16 vCPUs (AMD EPYC, Intel Xeon).", "r²SCAN+rVV10 forces on displaced atoms in VASP, 3 runs (8 to 16 atoms): 91 to 383 s each on 16 vCPUs (AMD EPYC).", "r²SCAN+rVV10 relaxation under constant forces in VASP (8 atoms): 100 s on 16 vCPUs (AMD EPYC).", "PBEsol relaxation under constant forces in VASP (8 atoms): 18 s on 16 vCPUs (AMD EPYC).", "LDA relaxation in VASP, 3 runs (8 to 16 atoms): 5 to 36 s each on 16 vCPUs (AMD EPYC, Intel Xeon).", "LDA forces on displaced atoms in VASP, 3 runs (8 to 16 atoms): 35 to 60 s each on 16 vCPUs (AMD EPYC).", "LDA permittivity and Born charges by perturbation theory in VASP (8 atoms): 37 s on 16 vCPUs (AMD EPYC).", "LDA relaxation under constant forces in VASP (8 atoms): 21 s on 16 vCPUs (AMD EPYC).", "a search with the learned potential PET-MAD, 8 runs (8 atoms): 36 to 64 s each on 32 vCPUs (AMD EPYC).", "r²SCAN+rVV10 levels on a fine mesh in VASP (8 atoms): 120 s on 16 vCPUs (AMD EPYC).", "PBEsol levels on a fine mesh in VASP, 4 runs (8 to 16 atoms): 25 to 51 s each on 16 vCPUs (AMD EPYC, Intel Xeon).", "LDA levels on a fine mesh in VASP (8 atoms): 59 s on 16 vCPUs (AMD EPYC).", "HSE06 single point in VASP, 3 runs (8 to 16 atoms): 30 to 140 s each on 32 vCPUs (AMD EPYC).", "dielectric-dependent hybrid single point in VASP (8 atoms): 111 s on 32 vCPUs (AMD EPYC).", "a relaxation with the learned potential PET-MAD (8 atoms): 23 s on 8 vCPUs (Intel Xeon)."]}